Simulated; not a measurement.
{"formula": "MnNi5As", "space_group": "P4/mmm", "property": "magnetic ground state among collinear orders", "method": {"name": "r²SCAN", "program": "dft", "known_error": "On metals of V to Ni other than oxides and halides in our tests, it told rightly whether a magnet has a net moment or is an antiferromagnet in 82 of 96, made strong magnets' net moments 14% too large on average, and gave moments to 13 of 22 that have no magnetic order. Its competing phases and elements may have used any of our builds. Put on one zero, their energies agreed within 0.13 meV per atom in nine of ten, but about one magnetic run in fifty ended in another state."}, "notes": ["The moments are spins alone, and a site's is that within a sphere whose radius is about 0.4 of its atom's shortest bond.", "A label such as Ni1 counts that element's sites, in the structure's order.", "Moments that are too large can reverse the polarisation's sign, as they do in iron.", "In our tests r²SCAN made most magnetic metals' net moments too large, a few by over half. A weak moment can be several times too large, and even a large one may not be real."], "caution": "Some of these results are doubtful; see the notes after them.", "values": {"magnetic_order": "ferromagnetic", "kind_of_order_is_decided_in_this_method": true, "net_moment_μB_per_formula_unit": 4.94, "magnetisation_T": 0.68, "site_moments_μB": {"Mn": 3.68, "Ni1": 0.5, "Ni2": 0.24, "As": -0.03}, "spin_polarisation_at_fermi_level_percent": -20, "list_of_orders": [{"order": "parallel spins", "energy_meV_per_magnetic_atom": 0}, {"order": "spins opposed in none of the Mn–Mn pairs at 3.60 Å and half at 6.49 Å", "energy_meV_per_magnetic_atom": 11.1}, {"order": "spins opposed in none of the Mn–Mn pairs at 3.60 Å and all at 6.49 Å", "energy_meV_per_magnetic_atom": 14.7}, {"order": "spins opposed in half of the Mn–Mn pairs at 3.60 Å and all at 6.49 Å", "energy_meV_per_magnetic_atom": 140}, {"order": "spins opposed in all of the Mn–Mn pairs at 3.60 Å and none at 6.49 Å", "energy_meV_per_magnetic_atom": 177}]}, "structure": {"cell": {"a": 3.602, "c": 6.491}, "sites": [["Mn", "1a", 0, 0, 0], ["Ni", "1c", 0.5, 0.5, 0], ["Ni", "4i", 0, 0.5, 0.2728], ["As", "1d", 0.5, 0.5, 0.5]], "relaxed_in": "r²SCAN", "starting_structure": "a calculated one from the Alexandria database"}, "ground_state": {"method": "r²SCAN", "program": "dft", "energy_above_hull_meV_per_atom": 45}, "notes_on_the_results": {"notes": ["By their coarse meshes of k-points, the list's energies can be several meV off.", "The polarisation is averaged over about 0.1 eV, and is negative since it favours the minority spin.", "This is the lowest state found from eight collinear starts. The list's distances and energies, per Mn, are from rougher runs with fewer k-points, on the structure relaxed from parallel spins. With the two compared states relaxed and with the full k-points, the best other state of short period (spins opposed in none of the pairs at 3.60 Å and all at 6.49 Å) lies 6.8 meV per Mn higher. An order that turns over less often, as with two layers up and two down, or unevenly, as with one spin in four, lies closer to parallel spins, at +4.5 meV per Mn with the full k-points, but isn't counted as the best other state. The list leaves out further states, from +157 up."]}}